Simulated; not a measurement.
{"formula": "Ba3WO6", "space_group": "P2_1/c", "property": "large polarons", "method": {"name": "r²SCAN, by Fröhlich's model and Feynman's solution of it, from the band masses, the Born charges and the vibrations at Γ", "program": "dft", "known_error": "In our tests on six simple semiconductors and halides, the electrons' coupling lay within 20% of the value that follows from measurements in five (listed by Devreese, arXiv:cond-mat/0004497) and was half of it in CuCl (whose measured phonon we took from memory), and holes, edges of d or f bands and compounds of Pb, Bi or Po weren't tested."}, "notes": ["Spin–orbit coupling is left out. Where an edge is made of the levels of W, other than s levels, it can change that carrier's mass severalfold, and the other values change with the mass.", "Masses are in electron masses, at the polar phonons' energy from each band edge, and α is the Fröhlich coupling. The model leaves out short-range forces, which can trap a carrier whatever its α.", "Here k is in the reciprocal vectors of the cell that is given.", "The remaining notes are on the crystal's structure and ground state.", "In a wide-gap oxide of Ti, V, Nb, Ta, Mo or W, the gap in r²SCAN is typically 0 to 15% below the measured edge of absorption, by our tests."], "caution": "Some of these results are doubtful; see the notes after them.", "structure": {"cell": {"a": 6.153, "b": 6.293, "c": 10.643, "beta": 124.6}, "sites": [["Ba", "2a", 0, 0, 0], ["Ba", "4e", 0.2588, 0.0385, 0.7479], ["W", "2d", 0.5, 0, 0.5], ["O", "4e", 0.2006, 0.0383, 0.2911], ["O", "4e", 0.2904, 0.6759, 0.0413], ["O", "4e", 0.3897, 0.2515, 0.0584]], "relaxed_in": "r²SCAN", "starting_structure": "a calculated one from the Alexandria database"}, "values": {"electron_frohlich_coupling": 2.93, "electron_polaron_binding_meV": 176, "electron_polaron_mass_m_e": 1.5, "hole_frohlich_coupling": null, "hole_polaron_binding_meV": null, "hole_polaron_mass_m_e": null, "mean_longitudinal_polar_phonon_meV": 58}, "ground_state": {"method": "r²SCAN", "program": "dft", "energy_above_hull_meV_per_atom": 27, "magnetic_order": "none"}, "notes_on_the_results": {"notes": ["ε∞ is 4.18 and ε₀ is 27.3, and 1/ε∞ − 1/ε₀, as a mean over directions, is 0.202. The longitudinal polar modes that screen most lie between 21 and 82 meV. One mean stands for them only roughly.", "Electrons, at Γ: the conductivity mass is 0.79, and α uses ⟨√m⟩² = 0.82. Summed over the polar modes, α is 2.93, and with a mean phonon of 58 meV the length √(ħ/2mω) is 9.0 Å. The polaron is bound by 176 meV, and its mass is 1.5. Another valley at the zone-boundary point k = (0.5, 0.5, −0.5), 0.09 eV further from the gap, is left out.", "Holes, at the zone-boundary point k = (0, 0.5, 0.5): the conductivity mass is 4.6, and α uses ⟨√m⟩² = 4.8, over 2 bands. Summed over the polar modes, α is 7.09, and with a mean phonon of 58 meV the length √(ħ/2mω) is 3.7 Å. The polaron is bound by 476 meV, and its mass is 99. The bands' mixing, which is left out, would make the polaron heavier. By direction and band, the masses run from about 1.8 to 18 or more, so one mass stands for them only roughly. The polaron's binding and mass are unsure, since so strongly coupled a carrier may well trap itself and hop, which a large polaron's model doesn't describe. None of these numbers for the holes counts as a value, since in r²SCAN another valley at a point near k = (0.5, 0.15, 0), or a flat stretch of the band, lies within 0.05 eV of their edge, and the model leaves that out.", "The remaining notes are on the crystal's structure and ground state.", "The crystal lies 27 meV per atom above another structure of this formula, one built by analogy with a form of Sr₃WO₆, in space group P1."]}, "run_times": {"this_property": ["r²SCAN DFPT Γ-point phonons, permittivity and Born charges with their ground state (20 atoms, 36 k-points, further k-points of its own for the field's response): 35 s on 16 vCPUs (AMD EPYC).", "r²SCAN single point with band energies, 5 runs (20 atoms, 36 k-points): from 10 s (bands at 20 k-points) to 27 s (bands at 105 k-points) on 16 vCPUs, summing to 76 s.", "r²SCAN single point with band energies, 3 runs (20 atoms, 36 k-points): from 16 s (bands at 5 k-points) to 20 s (bands at 18 k-points) on 4 vCPUs (Intel Xeon), summing to 53 s.", "Together these used 33 vCPU-minutes."]}}